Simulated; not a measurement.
{"formula": "Ca2Ta2O7", "space_group": "Cmc2_1", "property": "Seebeck coefficient against doping and temperature", "of": {"carriers": "holes"}, "method": {"name": "Boltzmann equation at a constant relaxation time, on r²SCAN's bands with spin–orbit coupling", "program": "The DFT code and BoltzTraP2 26.3.1", "known_error": "In our only tests with gaps over 1 eV in r²SCAN, on three oxides and TiCoSb, whose gaps reach 2.2 eV, it fell short of all 14 measured coefficients, typically by a third. Our checks add no k-points between the lines that a note describes, so a value can occasionally be off by several times what they show, above all where many bands cross near an edge, as in a supercell."}, "notes": ["Each mass is that of one parabolic band with as many holes and the same conductivity or Seebeck coefficient.", "While one sign of carrier conducts, the coefficient depends on how the relaxation time changes with energy, and not on its length. The second set of values has scattering in proportion to the density of states, which in doped crystals missed measurements by more, nearly always falling short, and sometimes had the wrong sign.", "Doping only moves the Fermi level in the static crystal's bands, which is crude at 10²¹ per cm³. Phonon drag and polarons are left out, and whether the crystal can be so doped or so heated isn't calculated.", "The remaining notes are on the crystal's structure and ground state.", "In a wide-gap oxide of Ti, V, Nb, Ta, Mo or W, the gap in r²SCAN is typically 0 to 15% below the measured edge of absorption, by our tests."], "caution": "Some of these results are doubtful; see the notes after them.", "structure": {"cell": {"a": 3.902, "b": 26.639, "c": 5.546}, "sites": [["Ca", "4a", 0, 0.0557, 0], ["Ca", "4a", 0, 0.2164, 0.4353], ["Ta", "4a", 0, 0.34, 0.4627], ["Ta", "4a", 0, 0.4458, 0.9771], ["O", "4a", 0, 0.0443, 0.4724], ["O", "4a", 0, 0.148, 0.9757], ["O", "4a", 0, 0.2864, 0.6836], ["O", "4a", 0, 0.2981, 0.194], ["O", "4a", 0, 0.3906, 0.766], ["O", "4a", 0, 0.4104, 0.2812], ["O", "4a", 0, 0.488, 0.6679]], "relaxed_in": "r²SCAN", "starting_structure": "a guess, made by putting other elements into another crystal's structure, and relaxing or resizing it with learned potentials"}, "values": {"net_doping_per_cm3": [1e+18, 1e+19, 1e+20, 1e+21], "seebeck_coefficient_microvolt_per_K": {"300 K": [685, 487, 292, 110], "600 K": [762, 563, 366, 174], "900 K": [814, 616, 418, 225]}, "seebeck_coefficient_with_scattering_by_density_of_states_microvolt_per_K": {"300 K": [621, 423, 232, 77], "600 K": [711, 512, 315, 126], "900 K": [761, 562, 365, 171]}, "seebeck_coefficient_by_axis_microvolt_per_K": {"a": {"300 K": [695, 497, 301, 113], "600 K": [758, 560, 361, 164], "900 K": [800, 601, 403, 207]}, "b": {"300 K": [662, 464, 272, null], "600 K": [null, null, null, null], "900 K": [null, null, null, null]}, "c": {"300 K": [642, 444, 251, 83], "600 K": [770, 572, 377, 208], "900 K": [863, 665, 468, 284]}}, "conductivity_over_relaxation_time_1e18_per_ohm_m_s": {"300 K": [0.0096, 0.095, 0.94, 8.2], "600 K": [0.0072, 0.072, 0.71, 6.3], "900 K": [0.0054, 0.054, 0.53, 4.9]}, "conductivity_over_relaxation_time_by_axis_1e18_per_ohm_m_s": {"a": {"300 K": [0.023, 0.23, 2.3, 21], "600 K": [0.018, 0.18, 1.8, 16], "900 K": [0.013, 0.13, 1.3, 12]}, "b": {"300 K": [0.00041, 0.0041, 0.039, null], "600 K": [null, null, null, null], "900 K": [null, null, null, null]}, "c": {"300 K": [0.0053, 0.052, 0.49, 3.1], "600 K": [0.0033, 0.033, 0.32, 2.8], "900 K": [0.0029, 0.029, 0.28, 2.7]}}, "fermi_level_below_the_valence_band_top_eV": {"300 K": [-0.14, -0.08, -0.02, 0.06], "600 K": [-0.35, -0.23, -0.11, 0.03], "900 K": [-0.58, -0.4, -0.22, -0.03]}, "conductivity_mass_in_electron_masses": {"300 K": [2.9, 3.0, 3.0, 3.4], "600 K": [3.9, 3.9, 4.0, 4.5], "900 K": [5.2, 5.2, 5.3, 5.7]}, "seebeck_mass_in_electron_masses": {"300 K": [4.4, 4.4, 4.4, 4.0], "600 K": [4.0, 4.0, 4.0, 3.8], "900 K": [4.0, 4.0, 4.0, 4.0]}, "highest_power_factor_over_relaxation_time_1e10_W_per_m_K2_s": {"300 K": 12, "600 K": 19, "900 K": 25}, "doping_at_that_power_factor_per_cm3": {"300 K": 5e+20, "600 K": 9e+20, "900 K": 1e+21}, "seebeck_coefficient_at_that_power_factor_microvolt_per_K": {"300 K": 168, "600 K": 180, "900 K": 225}, "gap_of_these_bands_eV": 3.56}, "ground_state": {"method": "r²SCAN", "program": "dft", "energy_above_hull_meV_per_atom": 20, "magnetic_order": "none"}, "notes_on_the_results": {"notes": ["The bands have a gap of 3.56 eV, against a gap of 3.58 eV without spin–orbit coupling.", "The sums count the calculated bands' states within 1.2 eV of the band edges, with BoltzTraP2's limit on the Fermi function's argument (fd._FD_XMAX) set to 60. For the second set, our script finds the mean squared velocity at each energy in bins of 0.005 meV, on up to eight randomly shifted k-meshes.", "BoltzTraP2 interpolated the bands from 477 k-points that symmetry leaves distinct, and misses further points near the edges by about 1 meV. The crystal's lattice planes lie up to 13.3 Å apart, so each k-point near a band edge was put on a line of 16 across the zone, at right angles to those planes. As a check, the sums were repeated with lines of half as many, and with a Fourier series that is smoother from one line to the next, each time with other random shifts. That changes the given tables of Seebeck coefficients and conductivities by 4% or less, with a coefficient's size taken as at least 86 μV/K and at most 500. Any that it changes by over 5%, or doesn't give, is null, as is an axis's coefficient wherever its conductivity is. So is any mass or power factor that rests on one, or itself changes by over 10%, or whose best doping isn't settled.", "The values without an axis are for grains of all orientations side by side. It can conduct under 5% as well along b as it does at best, so the coefficient there is of little use.", "The highest power factor is sought among the dopings of 10¹⁷ to 10²¹ per cm³ that give the coefficient the carriers' own sign, and leave the Fermi level within 0.5 eV of the gap. At 900 K it is still rising at one of those limits.", "The remaining notes are on the crystal's structure and ground state.", "The crystal lies 20 meV per atom above another structure of this formula, one built by analogy with a form of Ca₂Nb₂O₇, in space group P2_1."]}, "run_times": {"this_property": ["r²SCAN+SOC single point with band energies, 3 runs (22 atoms, 40 k-points): from 25 s (bands at 43 k-points) to 2.1 min (bands at 87 k-points) on 16 vCPUs, summing to 3.7 min.", "r²SCAN+SOC single point with band energies, 2 runs (22 atoms, 40 k-points): 6.1 min (bands at 187 k-points) and 8.1 min (bands at 188 k-points) on 16 vCPUs (Intel Xeon).", "BoltzTraP2, band interpolation and Boltzmann transport, 3 runs (22 atoms, 38 bands): from 53 s to 66 s (both of those: 477 irreducible k-points) on 4 vCPUs (AMD EPYC), summing to 2.9 min.", "Together these used 5.0 vCPU-hours."]}}